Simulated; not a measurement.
{"material": "amorphous La₆₆Ti₂₁Zr₁₃ oxide", "family": "amorphous high-κ oxides", "design": {"base": "La", "second": "Ti", "second_percent": 21, "third": "Zr", "third_percent": 13, "fourth": null, "fourth_percent": 0, "nitrogen": 0}, "nominal_atomic_percent": {"La": 24.72, "O": 62.55, "Ti": 7.87, "Zr": 4.87}, "method": "One cell of this glass, which learned potentials quenched from the melt and DFT then relaxed. One cell's values scatter about the glass's. Springs kept the hot anions from pairing. So fast a quench leaves more disorder than a real glass has, and the composition may really crystallise or unmix. VASP then calculated the cells in r²SCAN+rVV10 at one k-point, without spin. A cell counts as relaxed if no force is over 0.15 eV/Å. A learned potential proposes how the ions follow a strain or a field, and directions in which it slides are pinned. That can leave one cell's modulus a fifth too high. The moduli are Voigt's averages, an upper bound. Neighbours are counted within 1.32 times the cation's usual distance to its three nearest anions, and their means are over the cations. The mean bond length averages each kind of bond's median. The formation energy is from the elements' crystals and molecules, whose runs had their own cutoff and k-meshes, with no correction. The electrons' responses are plain r²SCAN's. The spectrum is of independent electrons on a finer mesh, with the empty bands raised by HSE06's shift. Tauc's line is fitted where α is 30,000 to 200,000 per cm, and no gap is given where it ends well below the cells' lowest transitions. The index is at 633 nm, from ε∞ in a finite field, with that spectrum's dispersion.", "check_against_measurements": {"summary": "Against measurements on dense films and bulk glasses of oxides and oxynitrides, this method's mean error, and its root-mean-square error in a change, were: density 1% low and 5% (45 cases); Young's modulus 18% low and 21% (29 cases); index 1% high and 3% (34 cases); dielectric constant κ 3% low and 37% (76 cases); Tauc gap 13% low and 23% (31 cases, and 1 with no value). Over amorphous materials of all sorts, they were 1% high and 2% for 50 bond lengths, and 1% high and 13% for 53 coordination numbers. No formation energy or thermal conductivity was compared.", "properties": {"density": {"bar": "met", "least_change_taken_as_resolved": "12%"}, "Young's modulus": {"bar": "missed, with an error in a change of 21% (23% among films), against a bar of 11% and 64% for predicting no change", "least_change_taken_as_resolved": "26%"}, "refractive index": {"bar": "missed, with an error in a change of 4.1% among films, against a bar of 3.5% and 19% for predicting no change", "least_change_taken_as_resolved": "7%"}, "dielectric constant κ": {"bar": "missed, with an error in a change of 37% (45% among films), against a bar of 15% and 90% for predicting no change", "least_change_taken_as_resolved": "57%"}, "Tauc gap": {"bar": "missed, with an error in a change of 23%, against a bar of 9% and 39% for predicting no change", "least_change_taken_as_resolved": "26%"}, "mean bond length": {"bar": "missed, with an error in a change of 2.7% among films, against a bar of 2% and 22% for predicting no change", "least_change_taken_as_resolved": "4%"}, "mean coordination number": {"bar": "missed, with an error in a change of 13% (15% among films), against a bar of 10% and 69% for predicting no change", "least_change_taken_as_resolved": "17%"}}}, "known_limit": "In the comparison with measurements, five of nine films with much La or Zr had a calculated κ of 1.6 to 1.8 times the measured one, though two of LaLuO₃ had a third too little. So a rise in κ that comes from adding either may not be real.", "atoms_in_the_cell": {"La": 26, "O": 65, "Ti": 8, "Zr": 5}, "density_g_per_cm3": 5.812, "youngs_modulus_gpa": 84.612, "mean_coordination": 6.436, "mean_bond_length_angstrom": 2.328, "formation_energy_ev_per_atom": -3.681, "static_dielectric_constant": 25.565, "refractive_index": 2.12, "tauc_gap_ev": 4.834, "bulk_modulus_gpa": 86.791, "shear_modulus_gpa": 31.63, "electronic_dielectric_constant": 4.338, "hse06_gap_between_levels_at_gamma_ev": 4.794, "failures": [], "structure_from_the_learned_potential": {"cubic_cell_side_angstrom": 11.647, "positions_angstrom": {"La": [[4.169, 5.191, 4.165], [6.513, 2.328, 9.917], [6.769, 7.75, 2.65], [4.269, 10.869, 3.413], [7.461, 8.329, 8.772], [10.733, 6.668, 2.693], [4.883, 5.696, 11.301], [11.422, 8.584, 11.242], [0.691, 11.394, 2.695], [6.418, 2.626, 5.487], [1.607, 8.156, 4.645], [8.219, 6.072, 5.521], [9.855, 1.3, 5.138], [9.285, 9.609, 5.576], [6.559, 10.634, 0.362], [0.678, 4.924, 10.247], [8.624, 5.728, 11.574], [1.772, 0.072, 10.492], [5.894, 11.21, 6.956], [0.452, 4.252, 5.698], [3.394, 2.57, 8.254], [1.323, 10.945, 6.668], [3.355, 2.56, 1.042], [11.105, 7.381, 7.737], [9.65, 1.816, 11.487], [9.226, 4.13, 8.393]], "O": [[8.565, 3.436, 4.678], [3.456, 1.625, 10.42], [5.648, 3.267, 0.427], [5.636, 9.637, 5.141], [1.768, 3.838, 2.363], [7.896, 9.87, 2.111], [5.556, 1.751, 7.742], [9.616, 7.976, 1.04], [0.877, 1.734, 0.829], [2.118, 10.428, 4.384], [8.969, 7.79, 6.974], [6.19, 6.304, 4.407], [3.034, 8.283, 6.986], [0.418, 6.422, 0.555], [3.926, 0.704, 5.618], [8.05, 10.33, 7.491], [10.918, 4.375, 3.61], [10.593, 10.631, 0.925], [3.189, 7.399, 0.647], [11.044, 3.007, 9.641], [7.58, 0.759, 5.507], [1.446, 6.265, 3.338], [1.578, 7.17, 9.022], [8.862, 1.401, 9.033], [10.614, 0.006, 7.213], [8.343, 3.658, 10.588], [4.651, 9.462, 10.736], [2.772, 10.684, 8.492], [10.089, 10.868, 3.718], [8.586, 5.39, 2.516], [2.059, 9.341, 10.709], [2.607, 10.611, 1.329], [11.56, 9.096, 6.144], [2.003, 4.557, 8.21], [11.058, 0.276, 9.918], [4.948, 4.064, 9.319], [5.409, 0.694, 1.801], [10.235, 5.99, 9.708], [0.937, 1.27, 5.219], [2.582, 4.575, 11.486], [7.353, 1.139, 0.044], [4.19, 5.745, 6.649], [6.688, 6.772, 0.622], [8.297, 2.493, 2.01], [4.12, 5.253, 1.923], [10.335, 9.157, 9.265], [10.848, 1.861, 2.998], [5.285, 9.219, 7.996], [1.296, 1.335, 8.25], [5.707, 2.988, 3.27], [6.494, 7.077, 6.973], [7.92, 10.28, 10.177], [3.826, 7.583, 4.379], [10.542, 3.874, 0.982], [4.973, 9.312, 1.782], [2.901, 3.403, 5.408], [4.195, 6.784, 9.06], [2.819, 1.259, 3.057], [7.048, 6.057, 9.552], [1.326, 6.333, 6.33], [10.644, 2.701, 6.972], [8.94, 7.889, 3.98], [11.551, 8.868, 2.76], [10.305, 5.39, 6.648], [7.13, 4.315, 7.106]], "Ti": [[9.736, 9.67, 2.194], [2.605, 6.25, 7.712], [0.173, 3.031, 1.995], [2.651, 1.71, 4.791], [9.203, 3.774, 2.992], [3.51, 9.181, 0.53], [11.157, 1.583, 8.411], [6.45, 2.229, 1.72]], "Zr": [[2.173, 5.819, 1.516], [3.423, 8.854, 9.06], [4.898, 7.984, 6.055], [5.738, 5.486, 8.09], [9.354, 10.998, 8.945]]}}, "structure_relaxed_by_dft": {"cubic_cell_side_angstrom": 11.62, "positions_angstrom": {"La": [[4.142, 5.181, 4.14], [6.509, 2.299, 9.908], [6.722, 7.73, 2.649], [4.258, 10.818, 3.4], [7.479, 8.295, 8.753], [10.724, 6.644, 2.687], [4.89, 5.701, 11.258], [11.403, 8.533, 11.187], [0.673, 11.37, 2.678], [6.359, 2.598, 5.481], [1.619, 8.145, 4.644], [8.215, 6.029, 5.497], [9.801, 1.309, 5.132], [9.244, 9.582, 5.537], [6.533, 10.613, 0.366], [0.702, 4.926, 10.19], [8.612, 5.719, 11.567], [1.75, 0.059, 10.476], [5.869, 11.16, 6.928], [0.475, 4.199, 5.72], [3.385, 2.55, 8.266], [1.293, 10.945, 6.658], [3.361, 2.535, 1.033], [11.071, 7.36, 7.712], [9.649, 1.814, 11.493], [9.194, 4.124, 8.395]], "O": [[8.521, 3.438, 4.698], [3.448, 1.596, 10.423], [5.643, 3.279, 0.453], [5.678, 9.595, 5.092], [1.779, 3.831, 2.369], [7.876, 9.826, 2.09], [5.537, 1.704, 7.766], [9.616, 7.945, 1.024], [0.837, 1.744, 0.804], [2.117, 10.431, 4.393], [8.95, 7.757, 6.925], [6.125, 6.386, 4.498], [3.051, 8.22, 6.946], [0.416, 6.393, 0.559], [4.032, 0.727, 5.532], [8.031, 10.303, 7.451], [10.878, 4.36, 3.649], [10.6, 10.588, 0.911], [3.154, 7.394, 0.593], [11.018, 3.014, 9.648], [7.555, 0.755, 5.475], [1.456, 6.245, 3.32], [1.531, 7.077, 8.997], [8.821, 1.411, 9.029], [10.571, 0.023, 7.197], [8.326, 3.646, 10.593], [4.652, 9.48, 10.679], [2.812, 10.679, 8.41], [10.049, 10.857, 3.686], [8.515, 5.401, 2.567], [2.061, 9.312, 10.616], [2.564, 10.591, 1.274], [11.531, 9.085, 6.136], [1.984, 4.515, 8.131], [11.016, 0.27, 9.906], [4.934, 4.04, 9.312], [5.375, 0.703, 1.816], [10.209, 6.013, 9.714], [0.989, 1.329, 5.263], [2.572, 4.552, 11.463], [7.344, 1.144, 0.099], [4.195, 5.711, 6.623], [6.684, 6.81, 0.591], [8.274, 2.457, 2.076], [4.142, 5.314, 1.912], [10.245, 9.128, 9.255], [10.885, 1.83, 3.029], [5.296, 9.165, 7.945], [1.291, 1.341, 8.262], [5.642, 3.019, 3.271], [6.508, 7.034, 6.991], [7.825, 10.296, 10.114], [3.828, 7.624, 4.306], [10.465, 3.875, 1.055], [4.942, 9.286, 1.745], [2.942, 3.405, 5.375], [4.18, 6.76, 9.045], [2.793, 1.251, 3.023], [7.049, 6.023, 9.534], [1.325, 6.307, 6.289], [10.604, 2.696, 6.973], [8.908, 7.857, 3.97], [11.523, 8.84, 2.792], [10.296, 5.365, 6.66], [7.09, 4.261, 7.109]], "Ti": [[9.717, 9.635, 2.176], [2.589, 6.228, 7.667], [0.181, 3.027, 2.008], [2.697, 1.712, 4.761], [9.16, 3.789, 3.009], [3.492, 9.172, 0.485], [11.126, 1.595, 8.414], [6.435, 2.229, 1.737]], "Zr": [[2.184, 5.815, 1.498], [3.46, 8.846, 8.991], [4.941, 7.926, 5.982], [5.723, 5.466, 8.076], [9.304, 10.988, 8.918]]}}, "run_times": ["melt and quench on the learned potential PET-MAD-S 1.6 (with VASP's single points, to correct its pressure), 6 runs (99 to 104 atoms): 6,145 to 9,306 s each on 4 vCPUs (AMD EPYC, Intel Xeon).", "r²SCAN+rVV10 relaxation in VASP, 6 runs (99 to 104 atoms): 359 to 1,477 s each on 16 vCPUs (AMD EPYC, Intel Xeon).", "r²SCAN response to a field in VASP, 4 runs (99 to 104 atoms): 2,398 to 4,145 s each on 16 vCPUs (AMD EPYC, Intel Xeon).", "r²SCAN+rVV10 force constants in VASP, 4 runs (99 to 104 atoms): 1,089 to 3,893 s each on 16 vCPUs (AMD EPYC, Intel Xeon).", "r²SCAN+rVV10 elastic constants in VASP, 6 runs (99 to 104 atoms): 1,371 to 5,743 s each on 16 vCPUs (AMD EPYC, Intel Xeon).", "HSE06 levels in VASP, 4 runs (99 to 104 atoms): 401 to 632 s each on 16 vCPUs (AMD EPYC, Intel Xeon).", "r²SCAN optical spectrum in VASP, 4 runs (99 to 104 atoms): 1,191 to 1,740 s each on 16 vCPUs (AMD EPYC, Intel Xeon)."]}